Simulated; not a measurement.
{"material": "Pnnm NiSb₂(110) on P6₃/mmc MnAs(10-10)", "family": "joints between two conductors", "design": {"substrate": "MnAs", "film": "NiSb2", "fit": 1}, "method": "One abrupt interface between two stoichiometric slabs in vacuum, at 0 K, with the film strained to the substrate. Indices are on the axes of each space group's standard setting. Each crystal was relaxed beforehand in r²SCAN+rVV10 in VASP. The learned potential PET-MAD ranked its faces and endings, and with D3 chose the arrangement, and but for magnetic metals and some other magnets set the film's thinning and inner displacements and each slab's far face, which DFT holds as they are. r²SCAN+rVV10 in our DFT code (PAW, 480 eV, dipole correction) relaxed up to 6 Å on each side of the interface, and the same atoms of each slab alone, for up to three pairs of endings. The values are those of the pair with the highest work of separation less the cost of its two cuts, which is the potential's less what the bare slabs gain in DFT.", "check_against_measurements": {"summary": "The works were compared with published values for 30 pairs. The 6 pairs of solid elements, whose values rest on estimated surface energies, were 0.27 J/m² off (root mean square), but the 24 of a metal on a carbide, nitride or boride, mostly measured as liquid drops and then raised by 28% (the median by which the solid metals' calculated surface energies exceed their liquids' measured surface tensions), were 1.3 J/m² too high on average, and their differences hardly beat predicting none (1.15 against 1.26 J/m²). The work functions of 41 faces, nearly all of elements, were 0.31 eV off, and 0.11 eV too low on average. Works between other compounds, and the distance, are unchecked. About a fifth of the library was added after this comparison: most of its magnets, ordered alloys and semimetals, every crystal of over 24 atoms, and those with Pr, Nd or a noble gas.", "properties": {"work of separation": {"bar": "missed, with an error in a change of 1.18 J/m², against a bar of 0.45 and 1.44 for predicting no change", "least_change_taken_as_resolved": "1.45 J/m²"}, "contact potential": {"bar": "missed, with an error in a change of 0.41 eV, against a bar of 0.30 and 0.82 for predicting no change", "least_change_taken_as_resolved": "0.45 eV"}}}, "warnings": ["r²SCAN often makes a magnetic metal's moments too large, as it may MnAs's.", "Nothing tests how far the two crystals would react in time, or whether this interface could be grown. Other faces, endings or oxygen contents can give very different values."], "substrate": {"formula": "MnAs", "space_group": "P6_3/mmc", "lattice_lengths_A": [3.736, 3.736, 5.686], "face": "(10-10)", "cells_in_the_ending": 1, "outer_planes_before_relaxing": "As, Mn₂ at 1.1 Å, As at 2.2 Å", "on_the_relaxed_bare_face": "each element's outermost atom lies at a depth of 0.0 Å for As and 1.1 Å for Mn", "bare_work_function_eV": 4.92}, "film": {"formula": "NiSb2", "space_group": "Pnnm", "lattice_lengths_A": [5.172, 6.294, 3.848], "face": "(110)", "cells_in_the_ending": 1, "outer_planes_before_relaxing": "Sb, Ni₂ at 0.6 Å, Sb at 1.1 Å, Sb at 2.2 Å", "on_the_relaxed_bare_face": "each element's outermost atom lies at a depth of 0.0 Å for Sb and 0.6 Å for Ni", "note": "The lattice lengths are the unstrained crystal's, and the bare levels the strained film's.", "bare_work_function_eV": 4.65}, "fit": "2 cells of NiSb₂(110) on 3 of MnAs(10-10), with [001] along [1-210], in 63.7 Å² and 84 atoms; the film is strained by +4.7% and −2.9% in the plane and +0.3% along its normal", "values": {"work_of_separation_J_per_m2": 1.43, "shortest_distance_across_A": 2.35, "contact_potential_eV": -0.26}, "standard_errors": {}, "definitions": {"work_of_separation_J_per_m2": "The energy to part the interface into two relaxed slabs, with the film still strained.", "shortest_distance_across_A": "The shortest distance between an atom of the substrate and one of the film.", "contact_potential_eV": "The film's work function less the substrate's, on the bare faces that join."}, "search": ["the learned potential PET-MAD, with D3's dispersion, relaxed 30 placings of 3 pairs of endings, and has a work of separation of 2.02 J/m² for this one", "MnAs ends, before relaxing and in one cell of its face, in As, Mn₂ at 1.1 Å, As at 2.2 Å", "NiSb₂ ends, before relaxing and in one cell of its face, in Sb, Ni₂ at 0.6 Å, Sb at 1.1 Å, Sb at 2.2 Å", "the potential has no spin, and was given V in place of Mn", "in the search, magnetic MnAs kept its bulk's structure throughout"], "other_endings": ["in the same DFT with NiSb₂ ending in Sb, Sb at 1.1 Å, Ni₂ at 1.7 Å, Sb at 2.2 Å, which ranks 0.17 J/m² behind: contact potential −0.21 eV and work of separation 1.19 J/m², with a bare work function of 4.70 eV for NiSb₂ and Ni–As nearest across (its joined cell's furthest atom, of Sb, moved 3.06 Å; less sure, for a rearranged joined cell and the start of a reaction or of mixing)", "in the same DFT with NiSb₂ ending in Sb, Sb at 0.6 Å, Sb at 1.8 Å, Ni₂ at 2.3 Å, which ranks 0.29 J/m² behind: contact potential −0.24 eV and work of separation 1.14 J/m², with a bare work function of 4.68 eV for NiSb₂ and Sb–Mn nearest across (its joined cell's furthest atom, of Sb, moved 2.05 Å; less sure, for a rearranged joined cell and a rearranged bare slab)"], "bonding": "shortest distance across 2.35 Å (Ni–As, the film's atom first); contacts within 1.17 times their covalent radii and 0.7 Å of both atoms' shortest: Ni–As 6.3 per nm² at 2.35–2.45 Å, Sb–Mn 6.3 per nm² at 2.70–3.08 Å, Sb–As 3.1 per nm² at 2.88 Å, Ni–Mn 4.7 per nm² at 2.88–3.06 Å", "magnetism": ["bulk MnAs is ferromagnetic, with 3.8 µB on Mn and 3.6 µB for each formula unit, which came lowest from 6 collinear starts in VASP's r²SCAN before it was relaxed, by 61 meV for each magnetic atom; longer and non-collinear orders weren't tried, and the real crystal's may differ", "in our DFT code's spheres, which differ from VASP's, its magnetic atoms nearest the interface have 3.4 to 3.9 µB on Mn, against 3.8 µB on Mn at the bare face; inside the slab they have 3.7 µB on Mn", "with spins started as in the bulk, the joined cell has 87.6 µB, and its parts 89.1"], "moments_of_the_structures_atoms_bohr_magnetons": [-0.25, 3.87, 3.87, -0.17, -0.18, 3.69, 3.68, -0.18, -0.17, 3.57, 3.69, -0.16, -0.15, 3.55, 3.63, -0.07, -0.24, 3.87, 3.87, -0.17, -0.18, 3.68, 3.67, -0.17, -0.17, 3.67, 3.68, -0.16, -0.18, 3.69, 3.87, -0.11, -0.25, 3.87, 3.87, -0.17, -0.18, 3.67, 3.68, -0.16, -0.17, 3.67, 3.59, -0.16, -0.17, 3.57, 3.45, -0.11, -0.0, -0.0, -0.0, 0.01, -0.01, -0.0, 0.0, 0.0, 0.0, -0.0, -0.01, -0.0, 0.0, -0.01, 0.0, 0.09, 0.03, -0.0, -0.0, -0.0, -0.01, 0.0, 0.01, -0.0, -0.0, 0.0, 0.0, 0.02, 0.01, 0.03, 0.0, 0.0, -0.03, 0.01, 0.05, -0.06], "structure": {"cell_A": [[3.736, 0.0, 0.0], [0.0, 17.057, 0.0], [0.0, 0.0, 38.4]], "symbols": "As Mn Mn As As Mn Mn As As Mn Mn As As Mn Mn As As Mn Mn As As Mn Mn As As Mn Mn As As Mn Mn As As Mn Mn As As Mn Mn As As Mn Mn As As Mn Mn As Sb Sb Sb Ni Ni Sb Sb Sb Sb Ni Ni Sb Sb Sb Sb Ni Ni Sb Sb Sb Sb Ni Ni Sb Sb Sb Sb Ni Ni Sb Sb Sb Sb Ni Ni Sb", "substrate_atoms": 48, "positions_from_the_learned_potential_A": [[0.0, 1.42, 7.32], [1.87, 0.0, 8.4], [1.87, 2.84, 8.4], [3.74, 4.26, 9.48], [1.87, 1.42, 10.56], [0.0, 0.0, 11.64], [0.0, 2.84, 11.64], [1.87, 4.26, 12.71], [0.0, 1.42, 13.79], [1.87, 0.0, 14.87], [1.87, 2.84, 14.87], [3.74, 4.26, 15.95], [1.87, 1.42, 17.03], [0.0, 0.0, 18.11], [0.0, 2.84, 18.11], [1.87, 4.26, 19.19], [0.0, 7.11, 7.32], [1.87, 5.69, 8.4], [1.87, 8.53, 8.4], [3.74, 9.95, 9.48], [1.87, 7.11, 10.56], [0.0, 5.69, 11.64], [0.0, 8.53, 11.64], [1.87, 9.95, 12.71], [0.0, 7.11, 13.79], [1.87, 5.69, 14.87], [1.87, 8.53, 14.87], [3.74, 9.95, 15.95], [1.87, 7.11, 17.03], [0.0, 5.69, 18.11], [0.0, 8.53, 18.11], [1.87, 9.95, 19.19], [0.0, 12.79, 7.32], [1.87, 11.37, 8.4], [1.87, 14.21, 8.4], [3.74, 15.64, 9.48], [1.87, 12.79, 10.56], [0.0, 11.37, 11.64], [0.0, 14.21, 11.64], [1.87, 15.64, 12.71], [0.0, 12.79, 13.79], [1.87, 11.37, 14.87], [1.87, 14.21, 14.87], [3.74, 15.64, 15.95], [1.87, 12.79, 17.03], [0.0, 11.37, 18.11], [0.0, 14.21, 18.11], [1.87, 15.64, 19.19], [1.86, 5.44, 31.08], [1.87, 8.37, 30.57], [3.73, 11.16, 29.57], [1.87, 4.31, 28.84], [0.0, 8.59, 28.82], [0.0, 6.03, 28.45], [1.87, 8.91, 27.19], [1.87, 3.21, 26.62], [0.0, 6.08, 25.45], [1.87, 7.78, 24.85], [0.0, 3.54, 24.96], [0.0, 9.52, 24.47], [1.87, 3.27, 23.33], [1.87, 7.17, 22.33], [3.73, 9.7, 21.64], [1.87, 11.33, 21.02], [3.73, 7.48, 20.51], [0.0, 5.07, 21.23], [1.86, 13.97, 31.08], [1.87, 16.89, 30.57], [3.73, 2.63, 29.57], [1.87, 12.84, 28.84], [0.0, 0.06, 28.82], [0.0, 14.55, 28.45], [1.87, 0.39, 27.19], [1.87, 11.74, 26.62], [0.0, 14.61, 25.45], [1.87, 16.29, 24.87], [0.0, 12.1, 24.91], [3.74, 0.93, 24.23], [1.87, 12.52, 23.24], [1.87, 15.35, 22.5], [3.73, 1.22, 20.56], [1.87, 2.84, 20.91], [0.0, 15.57, 20.67], [3.73, 12.92, 20.41]], "relaxed_positions_A": [[0.0, 1.42, 7.32], [1.87, 0.0, 8.4], [1.87, 2.84, 8.4], [3.74, 4.26, 9.48], [1.87, 1.42, 10.56], [0.0, 0.0, 11.64], [0.0, 2.84, 11.64], [1.87, 4.26, 12.71], [0.0, 1.42, 13.79], [1.87, -0.02, 14.83], [1.87, 2.82, 14.88], [3.74, 4.28, 15.86], [1.87, 1.24, 17.03], [-0.0, -0.05, 18.24], [0.0, 2.69, 17.83], [1.87, 4.07, 18.78], [0.0, 7.11, 7.32], [1.87, 5.69, 8.4], [1.87, 8.53, 8.4], [3.74, 9.95, 9.48], [1.87, 7.11, 10.56], [0.0, 5.69, 11.64], [0.0, 8.53, 11.64], [1.87, 9.95, 12.71], [0.0, 7.11, 13.79], [1.87, 5.71, 14.89], [1.87, 8.53, 14.89], [3.74, 9.94, 15.94], [1.87, 7.16, 17.12], [0.0, 5.68, 18.06], [-0.0, 8.55, 18.33], [1.87, 10.16, 19.03], [0.0, 12.79, 7.32], [1.87, 11.37, 8.4], [1.87, 14.21, 8.4], [3.74, 15.64, 9.48], [1.87, 12.79, 10.56], [0.0, 11.37, 11.64], [0.0, 14.21, 11.64], [1.87, 15.64, 12.71], [0.0, 12.79, 13.79], [1.87, 11.38, 14.86], [1.87, 14.23, 14.84], [3.74, 15.67, 15.92], [1.87, 12.87, 16.97], [-0.0, 11.49, 17.95], [-0.0, 14.27, 18.02], [1.87, 15.61, 19.18], [1.86, 5.63, 31.08], [1.87, 8.56, 30.57], [3.73, 11.35, 29.57], [1.86, 4.5, 28.84], [-0.0, 8.78, 28.82], [-0.0, 6.22, 28.45], [1.87, 9.11, 27.19], [1.87, 3.4, 26.62], [-0.0, 6.27, 25.45], [1.87, 7.97, 24.93], [0.0, 3.7, 24.91], [0.0, 9.68, 24.42], [1.87, 4.04, 23.27], [1.87, 6.97, 22.61], [3.74, 9.71, 21.54], [1.87, 11.37, 21.03], [3.74, 7.3, 20.95], [0.0, 4.85, 20.82], [1.86, 14.16, 31.08], [1.87, 17.09, 30.57], [3.73, 2.83, 29.57], [1.86, 13.03, 28.84], [-0.0, 0.25, 28.82], [-0.0, 14.75, 28.45], [1.87, 0.58, 27.19], [1.87, 11.93, 26.62], [-0.0, 14.8, 25.45], [1.87, 16.52, 24.83], [0.0, 12.25, 24.91], [3.74, 1.14, 24.15], [1.87, 12.58, 23.24], [1.87, 15.42, 22.53], [3.74, 1.26, 21.03], [1.87, 3.06, 20.94], [0.0, 15.64, 20.77], [3.74, 12.99, 20.4]], "largest_force_eV_per_A": 0.071}, "run_times": ["structure search with the learned potential PET-MAD and D3 (84 atoms): 194 s on 16 vCPUs (AMD EPYC).", "r²SCAN+rVV10 relaxation of a slab in our DFT code, 7 runs (36 to 84 atoms): 65 to 1,993 s each on 16 vCPUs (AMD EPYC, Intel Xeon).", "r²SCAN+rVV10 single point of a slab in our DFT code, 7 runs (36 to 84 atoms): 26 to 559 s each on 16 vCPUs (AMD EPYC)."]}